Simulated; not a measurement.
{"material": "amorphous Zn₆₁Sn₃₉ oxide", "family": "amorphous oxide semiconductors", "design": {"base": "Sn", "second": "Zn", "second_percent": 61, "third": null, "third_percent": 0, "fourth": null, "fourth_percent": 0}, "nominal_atomic_percent": {"O": 58.16, "Sn": 16.32, "Zn": 25.52}, "method": "One cell of this glass, which learned potentials quenched from the melt and DFT then relaxed. One cell's values scatter about the glass's. Springs kept the hot anions from pairing. So fast a quench leaves more disorder than a real glass has, and the composition may really crystallise or unmix. VASP then calculated the cells in r²SCAN+rVV10 at one k-point, without spin. A cell counts as relaxed if no force is over 0.15 eV/Å. A learned potential proposes how the ions follow a strain or a field, and directions in which it slides are pinned. That can leave one cell's modulus a fifth too high. The moduli are Voigt's averages, an upper bound. Neighbours are counted within 1.32 times the cation's usual distance to its three nearest anions, and their means are over the cations. The mean bond length averages each kind of bond's median. The formation energy is from the elements' crystals and molecules, whose runs had their own cutoff and k-meshes, with no correction. The electrons' responses are plain r²SCAN's. The spectrum is of independent electrons on a finer mesh, with the empty bands raised by HSE06's shift. Tauc's line is fitted where α is 30,000 to 200,000 per cm, and no gap is given where it ends well below the cells' lowest transitions. The index is at 633 nm, from ε∞ in a finite field, with that spectrum's dispersion.", "check_against_measurements": {"summary": "Against measurements on dense films and bulk glasses of oxides and oxynitrides, this method's mean error, and its root-mean-square error in a change, were: density 1% low and 5% (45 cases); Young's modulus 18% low and 21% (29 cases); index 1% high and 3% (34 cases); dielectric constant κ 3% low and 37% (76 cases); Tauc gap 13% low and 23% (31 cases, and 1 with no value). Over amorphous materials of all sorts, they were 1% high and 2% for 50 bond lengths, and 1% high and 13% for 53 coordination numbers. No formation energy or thermal conductivity was compared.", "properties": {"density": {"bar": "met", "least_change_taken_as_resolved": "12%"}, "Young's modulus": {"bar": "missed, with an error in a change of 21% (23% among films), against a bar of 11% and 64% for predicting no change", "least_change_taken_as_resolved": "26%"}, "refractive index": {"bar": "missed, with an error in a change of 4.1% among films, against a bar of 3.5% and 19% for predicting no change", "least_change_taken_as_resolved": "7%"}, "dielectric constant κ": {"bar": "missed, with an error in a change of 37% (45% among films), against a bar of 15% and 90% for predicting no change", "least_change_taken_as_resolved": "57%"}, "mean bond length": {"bar": "missed, with an error in a change of 2.7% among films, against a bar of 2% and 22% for predicting no change", "least_change_taken_as_resolved": "4%"}, "mean coordination number": {"bar": "missed, with an error in a change of 13% (15% among films), against a bar of 10% and 69% for predicting no change", "least_change_taken_as_resolved": "17%"}}}, "atoms_in_the_cell": {"O": 57, "Sn": 16, "Zn": 25}, "density_g_per_cm3": 6.29, "youngs_modulus_gpa": 120.094, "mean_coordination": 5.0, "mean_bond_length_angstrom": 2.028, "formation_energy_ev_per_atom": -1.682, "bulk_modulus_gpa": 124.496, "shear_modulus_gpa": 44.837, "failures": [], "structure_from_the_learned_potential": {"cubic_cell_side_angstrom": 10.582, "positions_angstrom": {"O": [[5.158, 9.837, 10.205], [2.074, 2.958, 0.088], [1.447, 9.358, 7.645], [2.702, 8.477, 1.781], [10.18, 1.665, 0.998], [8.43, 2.307, 3.706], [3.774, 3.688, 6.141], [10.392, 4.972, 4.081], [8.328, 4.126, 5.864], [2.67, 3.831, 2.72], [9.487, 1.474, 6.181], [8.312, 7.538, 5.312], [3.058, 4.631, 8.983], [4.761, 1.565, 0.803], [3.61, 7.98, 9.031], [2.034, 0.463, 2.283], [0.644, 2.254, 3.732], [5.952, 6.151, 8.609], [2.386, 10.181, 10.348], [1.714, 1.284, 6.27], [5.083, 6.163, 3.054], [7.762, 8.364, 9.857], [0.417, 4.03, 6.5], [7.736, 0.008, 1.552], [5.386, 3.447, 8.51], [3.743, 1.43, 4.588], [8.009, 7.917, 2.517], [4.434, 8.243, 5.046], [7.976, 5.661, 0.343], [7.998, 3.424, 8.573], [5.843, 1.23, 6.393], [10.038, 10.078, 3.657], [7.069, 10.171, 4.702], [10.382, 0.978, 9.047], [5.308, 7.192, 0.769], [2.489, 6.19, 4.235], [2.349, 5.982, 0.925], [0.783, 7.281, 6.08], [7.583, 0.89, 9.182], [10.561, 9.195, 0.843], [3.244, 6.408, 6.683], [8.911, 6.4, 7.886], [5.877, 5.574, 6.001], [9.391, 9.425, 7.146], [10.299, 3.915, 9.31], [7.836, 5.234, 3.081], [3.797, 10.068, 6.737], [4.957, 9.756, 2.662], [5.802, 3.099, 3.711], [0.179, 4.522, 1.37], [0.2, 7.173, 2.809], [6.43, 8.703, 7.498], [3.581, 1.443, 8.569], [0.55, 6.745, 9.552], [1.906, 9.392, 4.475], [7.696, 2.931, 0.727], [5.135, 4.152, 0.515]], "Sn": [[1.315, 4.826, 10.135], [0.915, 9.049, 2.622], [9.377, 4.494, 7.571], [1.886, 0.817, 4.285], [2.532, 8.317, 6.133], [5.58, 7.946, 9.551], [5.583, 9.655, 5.948], [3.752, 1.717, 6.622], [9.849, 3.079, 4.944], [1.406, 5.432, 2.761], [4.495, 5.084, 7.56], [3.929, 2.913, 9.937], [9.065, 2.25, 9.952], [0.185, 0.37, 7.229], [9.109, 6.613, 3.793], [3.753, 10.332, 1.195]], "Zn": [[6.854, 1.643, 4.618], [1.272, 2.586, 1.82], [7.97, 9.696, 8.432], [6.816, 4.531, 4.613], [9.174, 0.957, 2.547], [6.007, 2.93, 1.807], [6.484, 0.549, 0.191], [4.378, 6.188, 4.857], [10.556, 7.749, 7.733], [8.939, 9.434, 5.178], [6.826, 9.466, 2.858], [4.274, 7.942, 2.892], [6.697, 4.619, 9.838], [1.528, 5.49, 5.865], [4.205, 5.601, 1.362], [0.668, 0.282, 0.061], [2.207, 7.789, 10.414], [9.089, 6.765, 9.867], [3.898, 3.382, 4.076], [7.208, 6.832, 6.86], [6.788, 6.489, 1.811], [8.673, 8.946, 0.935], [6.732, 2.133, 7.854], [3.303, 9.951, 8.691], [8.823, 4.337, 1.578]]}}, "structure_relaxed_by_dft": {"cubic_cell_side_angstrom": 10.548, "positions_angstrom": {"O": [[5.143, 9.816, 10.169], [2.056, 2.935, 0.079], [1.435, 9.32, 7.62], [2.71, 8.442, 1.796], [10.147, 1.658, 0.988], [8.405, 2.318, 3.68], [3.743, 3.681, 6.123], [10.374, 4.954, 4.075], [8.307, 4.142, 5.837], [2.675, 3.83, 2.695], [9.438, 1.483, 6.176], [8.263, 7.515, 5.304], [3.04, 4.618, 8.958], [4.729, 1.562, 0.811], [3.607, 7.943, 8.974], [2.028, 0.47, 2.261], [0.654, 2.26, 3.73], [5.933, 6.121, 8.598], [2.376, 10.092, 10.31], [1.695, 1.292, 6.249], [5.093, 6.111, 3.044], [7.743, 8.323, 9.819], [0.427, 3.999, 6.488], [7.709, 0.009, 1.551], [5.358, 3.421, 8.476], [3.73, 1.421, 4.567], [7.999, 7.883, 2.512], [4.429, 8.203, 5.031], [7.96, 5.625, 0.354], [7.968, 3.42, 8.531], [5.816, 1.226, 6.369], [10.027, 10.063, 3.654], [7.055, 10.14, 4.689], [10.368, 0.988, 9.011], [5.302, 7.201, 0.781], [2.497, 6.186, 4.215], [2.334, 5.981, 0.914], [0.75, 7.262, 6.018], [7.571, 0.891, 9.151], [10.532, 9.146, 0.829], [3.204, 6.386, 6.675], [8.877, 6.389, 7.865], [5.852, 5.546, 6.002], [9.353, 9.394, 7.118], [10.266, 3.906, 9.277], [7.827, 5.207, 3.083], [3.769, 10.042, 6.699], [4.943, 9.741, 2.682], [5.782, 3.075, 3.707], [0.176, 4.501, 1.369], [0.202, 7.149, 2.8], [6.393, 8.677, 7.482], [3.549, 1.435, 8.548], [0.542, 6.727, 9.508], [1.909, 9.359, 4.462], [7.657, 2.902, 0.716], [5.116, 4.147, 0.513]], "Sn": [[1.308, 4.814, 10.107], [0.919, 9.013, 2.611], [9.349, 4.492, 7.543], [1.876, 0.81, 4.268], [2.516, 8.279, 6.113], [5.565, 7.925, 9.514], [5.56, 9.628, 5.924], [3.728, 1.714, 6.603], [9.815, 3.073, 4.927], [1.41, 5.42, 2.748], [4.472, 5.074, 7.542], [3.913, 2.903, 9.911], [9.042, 2.248, 9.908], [0.181, 0.363, 7.201], [9.09, 6.59, 3.8], [3.745, 10.287, 1.196]], "Zn": [[6.833, 1.624, 4.592], [1.269, 2.576, 1.822], [7.94, 9.669, 8.403], [6.777, 4.518, 4.596], [9.143, 0.956, 2.535], [5.98, 2.926, 1.81], [6.465, 0.569, 0.194], [4.374, 6.162, 4.842], [10.501, 7.721, 7.689], [8.91, 9.404, 5.156], [6.807, 9.418, 2.853], [4.277, 7.904, 2.895], [6.686, 4.594, 9.805], [1.518, 5.461, 5.837], [4.19, 5.609, 1.341], [0.679, 0.282, 0.059], [2.17, 7.806, 10.353], [9.072, 6.735, 9.852], [3.88, 3.378, 4.063], [7.172, 6.81, 6.854], [6.775, 6.448, 1.808], [8.639, 8.92, 0.926], [6.717, 2.12, 7.815], [3.313, 9.924, 8.655], [8.79, 4.285, 1.604]]}}, "run_times": ["melt and quench on the learned potential PET-MAD-S 1.6 (with VASP's single points, to correct its pressure), 6 runs (98 atoms): 2,472 to 4,086 s each on 16 vCPUs (AMD EPYC, Intel Xeon).", "r²SCAN+rVV10 relaxation in VASP, 6 runs (98 atoms): 671 to 2,351 s each on 16 vCPUs (AMD EPYC, Intel Xeon).", "r²SCAN response to a field in VASP, 4 runs (98 atoms): 1,391 to 4,835 s each on 16 vCPUs (AMD EPYC, Intel Xeon).", "r²SCAN+rVV10 force constants in VASP, 4 runs (98 atoms): 1,527 to 6,113 s each on 16 vCPUs (AMD EPYC).", "r²SCAN+rVV10 elastic constants in VASP, 6 runs (98 atoms): 2,674 to 4,249 s each on 16 vCPUs (AMD EPYC, Intel Xeon).", "HSE06 levels in VASP, 4 runs (98 atoms): 234 to 371 s each on 16 vCPUs (AMD EPYC, Intel Xeon).", "r²SCAN optical spectrum in VASP, 4 runs (98 atoms): 1,458 to 1,722 s each on 16 vCPUs (AMD EPYC, Intel Xeon)."]}